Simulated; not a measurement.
{"step": "Ir(C2H4)2(acac)* → Ir(C2H4)(acac)* + C2H4*", "covered_by": "CO*, 14 in the cell, or 7.7 a nm²", "abbreviations": {"acac": "acetylacetonate, C5H7O2"}, "face": "Ir(211)", "about": "Part of a network of reactions for the thermal atomic layer deposition of Ir on itself. The slab was cut from the crystal at rev-vdW-DF2's lattice (a = 3.859 Å), and is 8.5 Å thick, with its lowest 50% of atoms held. It has (111) terraces three atoms wide, between (100) steps. In rev-vdW-DF2's tests of this slab with Cl, CO and an adatom, a finer k-mesh than the energies' moved an energy of adsorption by up to 0.008 eV (0.4%), a wider cell (where the site was the same) by 0.009 eV (0.5%), and more held layers by 0.02 eV (1.2%), where the percentages are of those energies' mean size.", "method": "Plane-wave PAW DFT in our DFT code. rev-vdW-DF2 made the structures and vibrations, from starts that learned potentials proposed, and r²SCAN+rVV10, optB88-vdW and RPBE are single points on those structures. optB88-vdW is close kin to rev-vdW-DF2, so their agreement shows little. RPBE has no dispersion, so it binds large fragments too weakly, to the slab and to each other. A star marks what is adsorbed. Energies are electronic, with no zero-point energy unless they say so. PET-MAD ran with D3 dispersion. The slab is Ir120, with its lowest 60 atoms held, in a cell of 1.82 nm² by 27.5 Å, with a dipole correction. Its k-mesh is 2×2 shifted for structures and 2×2 shifted for energies, which are extrapolated from a Gaussian smearing of 0.2 eV. Each energy had a search for lower electronic states. rev-vdW-DF2's also tested for a magnet, and the other methods have spin only where it found one. In a bond or a structure the slab's atoms are marked (s) and the layer's (l), and z is from the slab's highest atom under the layer alone. Atoms count as bonded within 1.22 times the sum of their covalent radii plus 0.1 Å, and hollows of different stacking aren't told apart. Wavenumbers are with the slab held still, so by the reduced mass the stretch of a bond to one of its atoms is too low, by up to about half where that atom is much the lighter. The layer is held still too, so the stretch of a heavy atom's bond to one of its light atoms can be several times too low. The layer's copies are spectators, and whatever the equation names is added to them. Every structure has that same count, which stay whole on the slab but are arranged anew, and its energy is taken against the layer alone, as its own search arranged it, which needn't be the lowest way. What is added can squeeze the spectators into the rest of a small cell, which can cost more than on a wide face at this coverage. Only a metal atom that is added, bare or in a complex, may bond to spectators, and not if one of its ligands is their like. Any other bond to one counts as another species, and so as another step. Whether such a layer would form, or last at a process's temperature, isn't tested here. Each reactant and product is at its lowest found, in a cell of its own with the whole layer. But Ir(C2H4)2(acac)* was sought by landing the free molecule, so a lower form may lie behind a barrier. A path may pass through such a form, and the values still count from the given one.", "the_layer_alone_in_rev-vdW-DF2": {"copies_by_their_bonds": {"C to 1 Ir": 14}}, "search": "The learned potential PET-MAD began 32 scans, tried tops in 176 further arrangements of the spectators, and refined the lowest. DFT tried 2 of its lowest paths, and a lower one may exist. Moves between sites, of the spectators too, are taken to be faster than the step.", "known_errors": ["Against 15 barriers of small molecules on Ru, Rh, Ir and NiAl, derived from measurements (three are those of functionals that match molecular beams, one of them RPBE), the mean absolute error was 0.41 eV (46% of the mean size) in rev-vdW-DF2, 0.50 (55%) in r²SCAN+rVV10, 0.35 (39%) in optB88-vdW and 0.16 (18%) in RPBE. On average rev-vdW-DF2 put the 7 from the gas 0.56 eV (77%) too low, the 5 splittings on the surface 0.29 eV (31%) too low and the 3 recombinations 0.28 eV (22%) too high. In rev-vdW-DF2, 29 differences between them of over 0.2 eV (0.87 on average) were 58% off, and 86% had the right sign. So rev-vdW-DF2 missed our pass mark (0.2 eV and 25%, with differences under 50% off and 85% right in sign). RPBE met it. Trends between faces are barely tested. No measured case had a halogen, a precursor or a large ligand, or was on Mo or a silicide.", "In all 26 whole reactions that were checked against tabulated enthalpies (of metal halides, carbonyls and RuO₄), all four methods put the way from the gaseous precursor to the film too far uphill, by a mean 1.6 to 1.9 eV a molecule (47% to 57% of the mean size). Their spread doesn't show this error, and how it's shared among the steps is unknown.", "That check is of clean faces. Among spectators only two values were checked, water's binding among O on Ru and CO's barrier to burning among O on Rh (with 0.44 of a layer, against the measured 0.5), and the mean absolute error was 0.18 eV (20% of the mean size) in rev-vdW-DF2, 0.33 (37%) in r²SCAN+rVV10, 0.18 (21%) in optB88-vdW and 0.27 (30%) in RPBE. These are too few for a pass.", "A lower arrangement may exist. A fragment that is no step's reactant has seldom had such a start.", "Of 161 random states and tops on covered faces, a search twice as long from another seed found one lower by over 0.1 eV for 29 (18%), by 1.12 eV at most, and only a higher one for 25. It found one for 1 of the 2 that had none.", "In 14 random cases with no spin in the narrower cells, VASP's r²SCAN+rVV10 gave the saddles' heights over their two ends within 0.008 eV of this program's on average (1.0% of their mean size), and 0.04 eV at worst."], "outcome": "The top is a saddle that was converged on DFT's forces, with a negative curvature along its mode. DFT relaxations from its two sides gave the structures before and after it. Those could stop at 0.05 eV/Å, so either may be a shelf and no true minimum. It's the highest point of a path of several stages, not all of which DFT followed.", "top_above_the_reactants_eV": {"covered": {"r²SCAN+rVV10": 1.19, "optB88-vdW": 1.32, "RPBE": 1.64}, "clean": {"rev-vdW-DF2": 0.22, "r²SCAN+rVV10": 0.33, "optB88-vdW": 0.14, "RPBE": -0.04}}, "top_above_the_free_molecule_eV": {"covered": {"r²SCAN+rVV10": -0.33, "optB88-vdW": 0.18, "RPBE": 4.6, "signs": "differ"}, "clean": {"rev-vdW-DF2": -2.98, "r²SCAN+rVV10": -3.59, "optB88-vdW": -2.95, "RPBE": -0.5}}, "rise_of_the_top_from_the_clean_face_eV": {"r²SCAN+rVV10": 3.26, "optB88-vdW": 3.13, "RPBE": 5.1, "signs": "agree"}, "entrance": {"about": "A rough estimate of what it costs to get through the layer. PET-MAD pressed the molecule through the layer onto the slab and lifted it off in several ways, and DFT relaxed only the highest point of the lowest one or two, with the height of its centre held and springs that keep its bonds from stretching far, which can raise it. A point whose layer then moved by over 0.8 Å is passed over, so the easiest way in may be lower. It lay 1.9 Å from the slab. That is no saddle, it includes any rearranging of the layer, and the factor has no entropy. In rev-vdW-DF2 it takes 0.6 eV/Å to hold it there, so it's on a steep slope, and the top lies elsewhere. The layer moved by up to 0.7 Å in that relaxation, so a point further in may lie higher.", "above_the_free_molecule_eV": {"rev-vdW-DF2": 0.21, "r²SCAN+rVV10": -0.26, "optB88-vdW": 0.17, "RPBE": 3.64, "range": "3.90 eV, 364% of their mean size (0.47 eV without RPBE)", "signs": "differ"}, "°C": [200, 300, 400], "log10_Boltzmann_factor": {"rev-vdW-DF2": [-2.3, -1.9, -1.6], "r²SCAN+rVV10": [0.0, 0.0, 0.0], "optB88-vdW": [-1.8, -1.5, -1.3], "RPBE": [-38.8, -32.0, -27.3], "range": [38.8, 32.0, 27.3], "range_without_RPBE": [2.3, 1.9, 1.6]}}, "rates": {"about": "By transition-state theory, at kT/h over the highest in free energy of the top and the two sides, with no tunnelling, diffusion or count of equivalent paths. Where two fragments meet, a constant is per site, and is to be multiplied by both coverages. The adsorbate's atoms vibrate harmonically on a rigid slab, with imaginary modes and those under 50 cm⁻¹ raised to that, which understates the entropy of what is loosely bound. They leave out the layer's own vibrations and the entropy of its arrangements. The products apart have no energy here, so no rise to them is counted.", "°C": [200, 300, 400], "forward": {"rev-vdW-DF2_zero_point_change_to_the_top_eV": -0.05, "rev-vdW-DF2_prefactor_over_the_top_at_300_°C_per_s": "7.7e+12", "log10_rate_constant_per_s": {"rev-vdW-DF2": [0.4, 2.7, 4.2], "r²SCAN+rVV10": [0.7, 2.9, 4.4], "optB88-vdW": [-0.8, 1.7, 3.4], "RPBE": [-4.2, -1.2, 1.0], "range": [4.9, 4.1, 3.4], "range_without_RPBE": [1.5, 1.2, 1.0]}}, "from_the_gas": {"about": "Of an ideal gas that is trapped at every collision, and then either leaves or takes this step, on 15 sites a nm². It assumes a free way to where the path begins, which may be a ready hole in the layer, so the real chance may be orders of magnitude lower, as by the entrance's factor.", "collisions_per_site_and_s_at_10_Pa": [4300.0, 3900.0, 3600.0], "log10_chance_per_collision_if_the_way_in_is_free": {"rev-vdW-DF2": [-10.7, -10.0, -9.5], "r²SCAN+rVV10": [-4.2, -4.7, -4.9], "optB88-vdW": [-9.6, -9.1, -8.7], "RPBE": [-56.7, -48.0, -41.8], "range": [52.5, 43.3, 36.9], "range_without_RPBE": [6.5, 5.3, 4.6]}}}, "in_rev-vdW-DF2": {"apart": {"Ir(C2H4)2(acac)*": "Ir to 2 Ir; C to 1 Ir"}, "along_the_path": {"before": {"eV_against_the_top_on_the_structures_mesh": -0.94, "parting_Ir1–C8_Å": 2.12, "bonded": "Ir to 3 Ir; C to 1 Ir (×2)"}, "top": {"eV_against_the_top_on_the_structures_mesh": 0.0, "parting_Ir1–C8_Å": 2.61, "bonded": "Ir to 3 Ir; C to 1 Ir (×3)"}, "after": {"eV_against_the_top_on_the_structures_mesh": -0.31, "parting_Ir1–C8_Å": 3.32, "bonded": "Ir to 3 Ir; C to 1 Ir (×3)"}}, "at_the_top": {"bonds_to_the_slab_Å": {"Ir1–Ir(s)": [2.53, 2.71, 2.84], "C8–Ir(s)": [2.32], "C11–Ir(s)": [2.21], "C20–Ir(s)": [2.27]}, "own_bonds_Å": {"Ir1–C2": 2.23, "Ir1–C5": 2.25, "C2–C5": 1.39, "C8–C11": 1.42, "C14–C18": 1.49, "Ir1–O19": 2.05, "C18–O19": 1.27, "C18–C20": 1.46, "C20–C22": 1.47, "C22–C23": 1.49, "Ir1–O27": 2.16, "C22–O27": 1.26}, "bader_charge_e": 0.53, "bader_charges_e": {"Ir1": 0.67, "C2": -0.1, "C5": -0.08, "C8": -0.15, "C11": -0.1, "C14": 0.01, "C18": 0.78, "O19": -1.04, "C20": -0.13, "C22": 0.81, "C23": 0.01, "O27": -1.06}, "work_function_eV": {"the_layer_alone": 6.36, "with_it": 5.35}, "wavenumbers_cm-1": "194i 38 64 88 92 113 124 130 150 160 168 184 193 200 218 230 244 252 255 281 291 322 388 402 429 446 511 587 611 628 672 680 741 784 834 837 908 920 935 953 956 957 970 973 991 999 1012 1150 1162 1187 1206 1219 1254 1323 1337 1358 1387 1390 1399 1404 1416 1426 1445 1485 1504 1527 2935 2944 3013 3017 3026 3039 3064 3070 3072 3090 3093 3100 3108 3152 3181", "to_the_nearest_spectators_Å": ["H13–C(l) 2.23", "H26–O(l) 2.24", "H9–C(l) 2.28"], "structure_Å": "Ir1 0.00 0.00 1.89; C2 -0.48 -0.55 3.99; H3 0.43 -0.51 4.59; H4 -1.28 0.12 4.31; C5 -0.78 -1.66 3.20; H6 -1.81 -1.85 2.92; H7 -0.09 -2.50 3.16; C8 2.29 -1.20 2.26; H9 2.68 -2.20 2.44; H10 1.87 -0.77 3.17; C11 2.98 -0.36 1.35; H12 2.83 0.72 1.43; H13 3.99 -0.60 1.00; C14 -2.61 3.40 2.45; H15 -3.48 2.84 2.09; H16 -2.73 3.59 3.53; H17 -2.55 4.38 1.95; C18 -1.36 2.62 2.23; O19 -1.50 1.36 2.21; C20 -0.07 3.31 2.19; H21 -0.20 4.34 2.53; C22 1.00 2.66 2.94; C23 1.87 3.51 3.81; H24 1.25 3.88 4.65; H25 2.71 2.94 4.20; H26 2.22 4.40 3.28; O27 1.18 1.42 3.01; Ir(s) -0.93 -0.72 -0.55; Ir(s) 0.96 1.11 -0.17; Ir(s) 1.59 -1.51 0.08; Ir(s) 0.36 3.68 -0.01; C(l) 5.58 -2.15 1.14; O(l) 3.84 5.55 2.24; C(l) 2.00 -4.29 1.84"}}, "notes": ["On the clean face, the reactants are still whole on both sides of the saddle, so it only changes how they're bound.", "The two faces' tops are bound in unlike ways, so their difference includes a change of path.", "Where a top lies below the reactants or the products, the barrier is only the rise to the higher of those.", "In RPBE the reactant lies above the free molecule at this structure, so barriers and rates from that state mean little there."], "doubts": ["Some of these results are doubtful; see the notes after them."], "notes_on_the_results": {"doubts": ["On PET-MAD 16 of 112 starts of Ir(C2H4)2(acac)* on the clean face broke up, so it may split as it lands. Its state is only the lowest that stayed whole."]}, "run_times": ["a search for a fragment's layers with the learned potential PET-MAD (196 atoms): 5,091 s on 16 vCPUs (AMD EPYC).", "anneals by molecular dynamics, and relaxations with a learned potential, and not DFT (148 atoms): 40 s on one shared H100.", "relaxations with a learned potential, and not DFT (148 atoms): 1 s on one shared H100.", "rev-vdW-DF2 relaxation of a slab in our DFT code, 4 runs (148 atoms): 504 to 1,521 s each on 16 vCPUs (AMD EPYC, Intel Xeon).", "rev-vdW-DF2 single point on a slab in our DFT code, with a search for lower electronic states, 4 runs (148 to 175 atoms): 121 to 1,042 s each on 16 vCPUs (AMD EPYC, Intel Xeon).", "a search for a fragment's poses with the learned potential PET-MAD (147 atoms): 2,318 s on 16 vCPUs (AMD EPYC).", "a search for a step's saddles with the learned potential PET-MAD, 2 runs (147 to 175 atoms): 3,464 to 6,620 s each on 16 vCPUs (AMD EPYC, Intel Xeon).", "a search for a fragment's poses among spectators with the learned potential PET-MAD (175 atoms): 2,442 s on 16 vCPUs (AMD EPYC).", "rev-vdW-DF2 search for a saddle and its ends in our DFT code, with the learned potential PET-MAD choosing the steps (175 atoms): 4,207 s on 16 vCPUs (Intel Xeon).", "r²SCAN+rVV10 single point on a slab in our DFT code, with a search for lower electronic states, 2 runs (148 to 175 atoms): 468 to 544 s each on 16 vCPUs (Intel Xeon).", "optB88-vdW single point on a slab in our DFT code, with a search for lower electronic states, 2 runs (148 to 175 atoms): 105 to 157 s each on 16 vCPUs (AMD EPYC, Intel Xeon).", "RPBE single point on a slab in our DFT code, with a search for lower electronic states, 2 runs (148 to 175 atoms): 102 to 342 s each on 16 vCPUs (Intel Xeon).", "rev-vdW-DF2 force constants of an adsorbate by finite differences in our DFT code, 5 runs (175 atoms): 2,103 to 2,717 s each on 16 vCPUs (Intel Xeon)."]}